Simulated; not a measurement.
{"formula": "Rh2In", "space_group": "Pnma", "property": "optical response and colour of a metal", "method": {"name": "r²SCAN", "program": "dft", "known_error": "In our tests on 21 metals, its reflectance near 633 nm missed the measured one by 4 percentage points in the median, but by 19 to 28 in copper, TiN and AuAl₂, and in an earlier test by 38 in VN."}, "notes": ["The spectrum is that of independent particles, without local fields or spin–orbit coupling. The free electrons' damping isn't calculated, but taken as 0.1 eV. The transitions between bands are smeared by 0.1 eV, and their lifetimes, which would smooth peaks and dips, are left out.", "A reflectance is a flat surface's at normal incidence, and the colour is that of its mirror reflection in daylight. They and ε are means over polarisations. The film is free-standing and has that mean ε, and the sunlight is AM1.5G. The sphere is far smaller than the wavelength, and a value for a range is a mean over photon energy.", "The lowest plasmon is taken as the first energy at which ε₁ rises through zero with an ε₂ under 2, or under 5 if that zero is sharp."], "structure": {"cell": {"a": 5.543, "b": 4.122, "c": 8.216}, "sites": [["Rh", "4c", 0.0904, 0.25, 0.2444], ["Rh", "4c", 0.1417, 0.25, 0.5737], ["In", "4c", 0.1531, 0.25, 0.9031]], "relaxed_in": "r²SCAN", "starting_structure": "a calculated one from the Alexandria database"}, "values": {"unscreened_plasma_energy_of_free_electrons_eV": 3.36, "least_unscreened_plasma_energy_over_polarisations_eV": 3.01, "polarisation_of_plasmon_and_onset": "along a", "lowest_plasmon_eV": null, "interband_onset_eV": null, "reflectance_percent": {"450 nm": 58, "550 nm": 63, "633 nm": 67, "650 nm": 68}, "permittivity_at_633_nm": {"ε1": -12, "ε2": 22}, "interband_ε2": {"0.5 eV": 91, "0.75 eV": 61, "1 eV": 58, "1.25 eV": 52, "1.5 eV": 41, "2 eV": 21, "3 eV": 12, "5 eV": 6.1}, "plasmonic_quality_−ε1/ε2_at_633_nm": 0.54, "colour_CIELAB": {"L*": 84, "a*": 1, "b*": 4, "C*": 4}, "sunlight_absorbed_by_an_opaque_piece_percent": 33, "daylight_through_a_10_nm_film_percent": 21, "width_of_hyperbolic_range_eV": 0.0, "absorption_of_a_small_sphere_in_water_um2_per_um3": {"400 to 700 nm": 16, "700 to 1350 nm": 3.2}, "mean_interband_ε2_from_800_to_2500_nm": 58}, "ground_state": {"method": "r²SCAN", "program": "dft", "energy_above_hull_meV_per_atom": 98, "magnetic_order": "none"}, "notes_on_the_results": {"notes": ["The free electrons' plasma energy is 3.36 eV (3.6 along a, 3.5 along b and 3.0 along c). The plasmon is given for light polarised along a, where the crystal conducts best. That polarisation's ε₁ first rises through zero at 6.20 eV, but with an ε₂ of 5.1 that is too damped to count as a plasmon. That polarisation has no plasmon up to 24 eV.", "For light polarised along a, the ε₂ of the transitions between bands is already over 1 at 0.3 eV, the lowest energy that is looked at, so no onset is given.", "At 633 nm, depending on the polarisation, it reflects 66% along a, 70% along b and 66% along c, a contrast of 4 points.", "The absorption of a small sphere of it in water has no strong, clear peak between 0.5 and 5 eV, but rises to 72 μm² per μm³ by 5 eV. The sphere's plasmon needs ε₁ near −3.5 and a small ε₂.", "From 6.20 eV to 7.00 eV, ε₁ is negative for one polarisation and positive for another, and that is the widest of several such stretches. But to count as hyperbolic it has to be larger in size than ε₂ in both, and no such range is 0.05 eV wide. Within that stretch it comes nearest at 6.60 eV, where ε is −0.32 + 5.0i along a, −0.28 + 4.7i along b and 0.22 + 5.1i along c."]}, "run_times": {"this_property": ["r²SCAN single point with independent-particle optics (12 atoms, 320 k-points, 160-point k-mesh for the optics, 193 bands, k·p interpolation between the k-points): 3.4 min on 4 vCPUs (Intel Xeon)."]}}